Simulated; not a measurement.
{"material": "Fm-3m LaTe(100) on P6₃/mmc Nb₂GaC(0001)", "family": "joints between two conductors", "design": {"substrate": "Nb2GaC", "film": "LaTe", "fit": 1}, "method": "One abrupt interface between two stoichiometric slabs in vacuum, at 0 K, with the film strained to the substrate. Indices are on the axes of each space group's standard setting. Each crystal was relaxed beforehand in r²SCAN+rVV10 in VASP. The learned potential PET-MAD ranked its faces and endings, and with D3 chose the arrangement, and but for magnetic metals and some other magnets set the film's thinning and inner displacements and each slab's far face, which DFT holds as they are. r²SCAN+rVV10 in our DFT code (PAW, 480 eV, dipole correction) relaxed up to 6 Å on each side of the interface, and the same atoms of each slab alone, for up to three pairs of endings. The values are those of the pair with the highest work of separation less the cost of its two cuts, which is the potential's less what the bare slabs gain in DFT.", "check_against_measurements": {"summary": "The works were compared with published values for 30 pairs. The 6 pairs of solid elements, whose values rest on estimated surface energies, were 0.27 J/m² off (root mean square), but the 24 of a metal on a carbide, nitride or boride, mostly measured as liquid drops and then raised by 28% (the median by which the solid metals' calculated surface energies exceed their liquids' measured surface tensions), were 1.3 J/m² too high on average, and their differences hardly beat predicting none (1.15 against 1.26 J/m²). The work functions of 41 faces, nearly all of elements, were 0.31 eV off, and 0.11 eV too low on average. Works between other compounds, and the distance, are unchecked. About a fifth of the library was added after this comparison: most of its magnets, ordered alloys and semimetals, every crystal of over 24 atoms, and those with Pr, Nd or a noble gas.", "properties": {"work of separation": {"bar": "missed, with an error in a change of 1.18 J/m², against a bar of 0.45 and 1.44 for predicting no change", "least_change_taken_as_resolved": "1.45 J/m²"}, "contact potential": {"bar": "missed, with an error in a change of 0.41 eV, against a bar of 0.30 and 0.82 for predicting no change", "least_change_taken_as_resolved": "0.45 eV"}}}, "warnings": ["Nothing tests how far the two crystals would react in time, or whether this interface could be grown. Other faces, endings or oxygen contents can give very different values."], "substrate": {"formula": "Nb2GaC", "space_group": "P6_3/mmc", "lattice_lengths_A": [3.126, 3.126, 13.54], "face": "(0001)", "cells_in_the_ending": 1, "outer_planes_before_relaxing": "Nb, C at 1.2 Å, Nb at 2.5 Å", "on_the_relaxed_bare_face": "each element's outermost atom lies at a depth of 0.0 Å for Nb, 1.1 Å for C and 4.6 Å for Ga", "bare_work_function_eV": 4.77}, "film": {"formula": "LaTe", "space_group": "Fm-3m", "lattice_lengths_A": [6.466, 6.466, 6.466], "face": "(100)", "cells_in_the_ending": 1, "outer_planes_before_relaxing": "LaTe, LaTe at 3.2 Å", "on_the_relaxed_bare_face": "each element's outermost atom lies at a depth of 0.0 Å for Te and 0.5 Å for La", "note": "The lattice lengths are the unstrained crystal's, and the bare levels the strained film's.", "bare_work_function_eV": 2.88}, "fit": "5 cells of LaTe(100) on 12 of Nb₂GaC(0001), with [001] along [11-20], in 101.6 Å² and 136 atoms; the film is strained by +0.5% and −3.3% in the plane and +0.6% along its normal", "values": {"work_of_separation_J_per_m2": 2.13, "shortest_distance_across_A": 2.72, "contact_potential_eV": -1.89}, "standard_errors": {}, "definitions": {"work_of_separation_J_per_m2": "The energy to part the interface into two relaxed slabs, with the film still strained.", "shortest_distance_across_A": "The shortest distance between an atom of the substrate and one of the film.", "contact_potential_eV": "The film's work function less the substrate's, on the bare faces that join."}, "search": ["the learned potential PET-MAD, with D3's dispersion, relaxed 32 placings of 2 pairs of endings, and has a work of separation of 2.20 J/m² for this one", "Nb₂GaC ends, before relaxing and in one cell of its face, in Nb, C at 1.2 Å, Nb at 2.5 Å", "LaTe ends, before relaxing and in one cell of its face, in LaTe, LaTe at 3.2 Å"], "other_endings": ["in the same DFT with Nb₂GaC ending in Ga, Nb at 2.2 Å, which ranks 0.36 J/m² behind: contact potential −1.50 eV and work of separation 1.72 J/m², with a bare work function of 4.38 eV for Nb₂GaC and La–Ga nearest across (its joined cell's furthest atom, of Ga, moved 1.16 Å)"], "bonding": "shortest distance across 2.72 Å (La–Nb, the film's atom first); contacts within 1.17 times their covalent radii and 0.7 Å of both atoms' shortest: La–Nb 9.8 per nm² at 2.72–3.76 Å, Te–Nb 11.8 per nm² at 2.85–3.39 Å", "structure": {"cell_A": [[6.252, 0.0, 0.0], [-3.126, 16.244, 0.0], [0.0, 0.0, 38.4]], "symbols": "Ga Nb C Nb Ga Nb C Nb Ga Nb C Nb Ga Nb C Nb Ga Nb C Nb Ga Nb C Nb Ga Nb C Nb Ga Nb C Nb Ga Nb C Nb Ga Nb C Nb Ga Nb C Nb Ga Nb C Nb Ga Nb C Nb Ga Nb C Nb Ga Nb C Nb Ga Nb C Nb Ga Nb C Nb Ga Nb C Nb Ga Nb C Nb Ga Nb C Nb Ga Nb C Nb Ga Nb C Nb Ga Nb C Nb Ga Nb C Nb La Te La Te La Te La Te La Te La Te La Te La Te La Te La Te La Te La Te La Te La Te La Te La Te La Te La Te La Te La Te", "substrate_atoms": 96, "positions_from_the_learned_potential_A": [[0.0, 1.8, 7.22], [1.56, 0.9, 9.32], [3.12, 16.24, 10.55], [-0.0, 1.8, 11.77], [1.56, 0.9, 13.94], [-0.01, 1.79, 16.09], [-3.1, 16.22, 17.37], [1.56, 0.96, 18.53], [3.13, 1.8, 7.22], [4.69, 0.9, 9.32], [-0.0, 16.24, 10.55], [3.12, 1.8, 11.77], [4.69, 0.9, 13.94], [3.13, 1.79, 16.1], [3.13, 0.01, 17.36], [4.72, 0.92, 18.54], [1.57, 4.51, 7.22], [3.12, 3.61, 9.32], [1.56, 2.71, 10.55], [1.56, 4.51, 11.77], [3.13, 3.61, 13.94], [1.56, 4.51, 16.06], [1.56, 2.71, 17.27], [3.08, 3.63, 18.52], [0.0, 7.22, 7.22], [1.56, 6.32, 9.32], [-0.0, 5.41, 10.55], [-0.0, 7.22, 11.77], [1.56, 6.32, 13.94], [-0.03, 7.22, 16.07], [-0.07, 5.41, 17.28], [1.55, 6.31, 18.34], [-1.56, 9.92, 7.22], [-0.0, 9.02, 9.32], [4.69, 8.12, 10.55], [-1.57, 9.93, 11.77], [-0.0, 9.02, 13.94], [-1.56, 9.93, 16.1], [4.68, 8.1, 17.32], [0.01, 8.98, 18.52], [4.69, 4.51, 7.22], [-0.0, 3.61, 9.32], [4.69, 2.71, 10.55], [4.69, 4.51, 11.77], [-0.0, 3.61, 13.94], [4.68, 4.51, 16.07], [4.68, 2.72, 17.3], [0.02, 3.64, 18.51], [3.13, 7.22, 7.22], [4.69, 6.32, 9.32], [3.12, 5.41, 10.55], [3.12, 7.22, 11.77], [4.69, 6.32, 13.94], [3.14, 7.22, 16.07], [3.17, 5.41, 17.28], [4.67, 6.31, 18.65], [1.57, 9.92, 7.22], [3.12, 9.02, 9.32], [1.56, 8.12, 10.55], [1.56, 9.93, 11.77], [3.13, 9.02, 13.94], [1.57, 9.95, 16.07], [1.55, 8.14, 17.25], [3.09, 8.99, 18.53], [0.0, 12.63, 7.22], [1.56, 11.73, 9.32], [-0.0, 10.83, 10.55], [-0.0, 12.63, 11.77], [1.56, 11.73, 13.94], [-0.0, 12.65, 16.13], [-0.0, 10.82, 17.32], [1.56, 11.68, 18.52], [-1.56, 15.34, 7.22], [-0.0, 14.44, 9.32], [-1.57, 13.54, 10.55], [-1.57, 15.34, 11.77], [-0.0, 14.44, 13.94], [-1.56, 15.33, 16.14], [-1.55, 13.55, 17.4], [0.03, 14.49, 18.62], [3.13, 12.63, 7.22], [-1.57, 11.73, 9.32], [3.12, 10.83, 10.55], [3.12, 12.63, 11.77], [-1.56, 11.73, 13.94], [3.14, 12.65, 16.14], [3.14, 10.82, 17.34], [-1.53, 11.71, 18.56], [1.57, 15.34, 7.22], [3.12, 14.44, 9.32], [1.56, 13.54, 10.55], [1.56, 15.34, 11.77], [3.13, 14.44, 13.94], [1.58, 15.33, 16.13], [1.56, 13.54, 17.38], [3.14, 14.4, 18.64], [1.32, 3.03, 30.73], [4.45, 3.03, 31.18], [4.45, 3.02, 27.82], [1.33, 3.02, 27.64], [1.37, 2.97, 24.35], [4.49, 2.99, 24.6], [4.61, 3.0, 21.42], [1.49, 2.94, 20.92], [1.32, 9.52, 30.73], [-1.8, 9.52, 31.18], [-1.8, 9.52, 27.82], [1.33, 9.52, 27.64], [1.33, 9.55, 24.34], [-1.8, 9.51, 24.6], [-1.66, 9.46, 21.41], [1.48, 9.66, 20.9], [4.45, 6.28, 30.73], [1.32, 6.28, 31.18], [1.33, 6.27, 27.82], [4.45, 6.27, 27.64], [4.53, 6.23, 24.55], [1.41, 6.26, 24.41], [1.52, 6.29, 21.07], [4.65, 6.24, 21.49], [1.32, 16.02, 30.73], [-1.8, 16.02, 31.18], [-1.8, 16.01, 27.82], [1.33, 16.01, 27.64], [1.27, 15.99, 24.36], [-1.85, 16.0, 24.63], [-1.95, 15.97, 21.47], [1.17, 15.93, 21.06], [-1.8, 12.77, 30.73], [1.32, 12.77, 31.18], [1.33, 12.77, 27.82], [-1.8, 12.77, 27.64], [-1.89, 12.76, 24.37], [1.25, 12.76, 24.64], [1.01, 12.81, 21.5], [-2.11, 12.79, 21.12]], "relaxed_positions_A": [[0.0, 1.8, 7.22], [1.56, 0.9, 9.32], [3.12, 16.24, 10.55], [-0.0, 1.8, 11.77], [1.56, 0.9, 13.94], [-0.01, 1.79, 16.09], [-3.12, 16.23, 17.38], [1.55, 0.96, 18.52], [3.13, 1.8, 7.22], [4.69, 0.9, 9.32], [-0.0, 16.24, 10.55], [3.12, 1.8, 11.77], [4.69, 0.9, 13.94], [3.13, 1.79, 16.09], [3.12, 0.01, 17.37], [4.7, 0.93, 18.52], [1.57, 4.51, 7.22], [3.12, 3.61, 9.32], [1.56, 2.71, 10.55], [1.56, 4.51, 11.77], [3.13, 3.61, 13.94], [1.55, 4.51, 16.07], [1.55, 2.72, 17.27], [3.08, 3.62, 18.5], [0.0, 7.22, 7.22], [1.56, 6.32, 9.32], [-0.0, 5.41, 10.55], [-0.0, 7.22, 11.77], [1.56, 6.32, 13.94], [-0.03, 7.22, 16.08], [-0.05, 5.41, 17.29], [1.55, 6.3, 18.41], [-1.56, 9.92, 7.22], [-0.0, 9.02, 9.32], [4.69, 8.12, 10.55], [-1.57, 9.93, 11.77], [0.0, 9.02, 13.94], [-1.57, 9.93, 16.11], [4.68, 8.1, 17.34], [0.01, 8.98, 18.51], [4.69, 4.51, 7.22], [-0.0, 3.61, 9.32], [4.69, 2.71, 10.55], [4.69, 4.51, 11.77], [0.0, 3.61, 13.94], [4.68, 4.51, 16.08], [4.68, 2.72, 17.32], [0.01, 3.63, 18.5], [3.13, 7.22, 7.22], [4.69, 6.32, 9.32], [3.12, 5.41, 10.55], [3.12, 7.22, 11.77], [4.69, 6.32, 13.94], [3.13, 7.22, 16.08], [3.16, 5.41, 17.3], [4.68, 6.31, 18.62], [1.57, 9.92, 7.22], [3.12, 9.02, 9.32], [1.56, 8.12, 10.55], [1.56, 9.93, 11.77], [3.13, 9.02, 13.94], [1.56, 9.94, 16.08], [1.55, 8.13, 17.27], [3.1, 9.0, 18.52], [0.0, 12.63, 7.22], [1.56, 11.73, 9.32], [-0.0, 10.83, 10.55], [-0.0, 12.63, 11.77], [1.56, 11.73, 13.94], [-0.01, 12.65, 16.14], [-0.0, 10.82, 17.34], [1.56, 11.68, 18.53], [-1.56, 15.34, 7.22], [-0.0, 14.44, 9.32], [-1.57, 13.54, 10.55], [-1.57, 15.34, 11.77], [0.0, 14.44, 13.94], [-1.57, 15.33, 16.15], [-1.56, 13.56, 17.42], [0.02, 14.47, 18.62], [3.13, 12.63, 7.22], [-1.57, 11.73, 9.32], [3.12, 10.83, 10.55], [3.12, 12.63, 11.77], [-1.56, 11.73, 13.94], [3.13, 12.65, 16.14], [3.13, 10.82, 17.34], [-1.55, 11.71, 18.55], [1.57, 15.34, 7.22], [3.12, 14.44, 9.32], [1.56, 13.54, 10.55], [1.56, 15.34, 11.77], [3.13, 14.44, 13.94], [1.56, 15.34, 16.13], [1.55, 13.53, 17.39], [3.11, 14.42, 18.63], [1.35, 3.04, 30.8], [4.48, 3.04, 31.25], [4.48, 3.03, 27.9], [1.36, 3.03, 27.71], [1.38, 2.98, 24.36], [4.5, 3.01, 24.65], [4.62, 3.04, 21.42], [1.5, 2.95, 20.94], [1.35, 9.53, 30.8], [-1.77, 9.53, 31.25], [-1.77, 9.53, 27.9], [1.36, 9.53, 27.71], [1.36, 9.57, 24.36], [-1.77, 9.52, 24.65], [-1.64, 9.54, 21.42], [1.49, 9.62, 20.95], [4.48, 6.29, 30.8], [1.36, 6.28, 31.25], [1.36, 6.28, 27.9], [4.49, 6.28, 27.71], [4.53, 6.26, 24.56], [1.41, 6.28, 24.45], [1.49, 6.3, 21.13], [4.63, 6.28, 21.48], [1.35, 16.03, 30.8], [-1.77, 16.03, 31.25], [-1.77, 16.02, 27.9], [1.36, 16.02, 27.71], [1.31, 16.0, 24.37], [-1.81, 16.01, 24.7], [-1.86, 15.96, 21.51], [1.26, 15.91, 21.06], [-1.77, 12.78, 30.8], [1.36, 12.78, 31.25], [1.36, 12.78, 27.9], [-1.77, 12.78, 27.71], [-1.82, 12.79, 24.39], [1.31, 12.77, 24.7], [1.05, 12.8, 21.51], [-2.06, 12.82, 21.14]], "largest_force_eV_per_A": 0.065}, "run_times": ["structure search with the learned potential PET-MAD and D3 (136 atoms): 145 s on 16 vCPUs (AMD EPYC).", "r²SCAN+rVV10 relaxation of a slab in our DFT code, 5 runs (40 to 136 atoms): 44 to 1,085 s each on 16 vCPUs (AMD EPYC, Intel Xeon).", "r²SCAN+rVV10 single point of a slab in our DFT code, 5 runs (40 to 136 atoms): 24 to 466 s each on 16 vCPUs (AMD EPYC, Intel Xeon)."]}